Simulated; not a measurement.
{"formula": "LiV2F6", "space_group": "P4_2/mnm", "property": "relaxed structure and formation energy", "method": {"name": "r²SCAN+U (U = 1 eV on V)", "program": "dft", "known_error": "On oxides and halides with a U in our tests, it missed measured formation enthalpies by 0.03 eV per atom and volumes by 1% on average. Its competing phases and elements may have used one too. Put on one zero, their energies agreed within 0.13 meV per atom in nine of ten, but about one magnetic run in fifty ended in another state."}, "notes": ["A learned potential took the relaxation's first steps, and DFT finished it. No distortion of lower symmetry was looked for, except any that an order of spins or orbitals brings, so the crystal may be unstable against one.", "The hull is built from a list of measured and predicted phases of these elements, in the same method. Most of those were relaxed by a learned potential and then loosely by DFT, which in a few left the potential's cell as it was.", "The energies of the metals with a U, and of O₂, F₂ and Cl₂, each have a shift that is fitted to measured formation enthalpies.", "In our tests on fluorides of Cr and Co, the method favoured the metal's higher valence by about 0.2 eV per metal atom, which bears on the energy above the hull.", "A label such as F1 counts that element's sites, in the structure's order.", "The formation energy is relative to bcc Li, V's fitted energy and F₂'s fitted energy.", "r²SCAN+U can choose the wrong magnetic order, or give one to a crystal that really has none."], "caution": "Some of these results are doubtful; see the notes after them.", "structure": {"cell": {"a": 4.669, "c": 9.267}, "sites": [["Li", "2a", 0, 0, 0], ["V", "4e", 0, 0, 0.3327], ["F", "4f", 0.3045, 0.3045, 0], ["F", "8j", 0.3011, 0.3011, 0.3316]], "relaxed_in": "r²SCAN+U (U = 1 eV on V)", "before_relaxation": {"source": "a calculated one from the Materials Project", "space_group": "P4_2/mnm", "cell": {"a": 4.656, "c": 9.26}, "sites": [["Li", "2a", 0, 0, 0], ["V", "4e", 0, 0, 0.3326], ["F", "4f", 0.3039, 0.3039, 0], ["F", "8j", 0.3015, 0.3015, 0.3321]]}}, "values": {"formation_energy_eV_per_atom": -3.162, "energy_above_hull_meV_per_atom": 0, "band_gap_eV": 0.0, "states_at_fermi_level_per_eV_per_atom": 0.25, "unenhanced_sommerfeld_coefficient_mJ_per_K2_per_mol_of_atoms": 0.6, "density_g_per_cm3": 3.66, "volume_Å3_per_atom": 11.22, "magnetic_order": "ferromagnetic", "kind_of_order_is_decided_in_this_method": true, "net_moment_μB_per_formula_unit": 5.0, "dimensions_of_bonding": 3, "is_polar": false, "nearest_neighbours_Å": {"V–F": 1.99, "Li–F": 2.01}, "neighbours": {"Li": "6 F (2 at 2.01 and 4 at 2.04 Å) [LiF₆ octahedron, angles 80 to 100°]", "V": "6 F (2 at 1.99, 2 at 2.01 and 2 at 2.02 Å) [VF₆ octahedron, angles 80 to 99°]", "F1": "1 Li at 2.01 Å and 2 V at 2.02 Å", "F2": "2 V at 1.99 and 2.01 Å and 1 Li at 2.04 Å"}, "shortest_distances_of_other_pairs_Å": {"Li–V": 3.08, "V–V": 3.1}, "lowest_mixture_of_other_formulas": [{"formula": "LiV3F8", "space_group": "P2_1/c", "share_of_atoms": 0.667, "formation_energy_eV_per_atom": -3.117, "structure_is_by_analogy": true}, {"formula": "LiVF4", "space_group": "P2_1/c", "share_of_atoms": 0.333, "formation_energy_eV_per_atom": -3.208, "structure_is_from": "the Materials Project"}], "energy_above_that_mixture_meV_per_atom": -15}, "notes_on_the_results": {"notes": ["The states at the Fermi level are averaged over about 0.1 eV. Its bands overlap so little that this average may be what gives it most of them, so they and the Sommerfeld coefficient are only rough.", "Another structure of this formula, one built by analogy in space group P321, lies 4 meV per atom above the crystal, which counts as a tie, and its volume is about 2% smaller.", "The relaxed crystal is itself among the listed phases, one from the Materials Project, and the Materials Project or the COD lists a sample in its space group.", "Occupations of the d shells' natural orbitals, out of 1 for each spin, with U = 1 eV on V: V, majority 0.99, 0.98, 0.57, 0.16, 0.15 and minority 0.13 × 2, 0.05 × 2, 0.04.", "The electrons with a U may settle in several states, and this is the lowest that a search found in this cell.", "Any gap is under 0.05 eV, as the valence and conduction bands touch or nearly do.", "The crystal comes out as a metal with its U, which suits insulators: a U favours moments, and an order of charges or orbitals that would open a gap can be missed."]}, "run_times": {"relaxation_and_ground_state": ["r²SCAN+U single point, 10 runs (18 atoms): from 8 s (32 k-points, spin-polarised, light settings) to 30 s (128 k-points, spin-polarised, light settings) on 4 vCPUs (AMD EPYC), summing to 3.0 min.", "r²SCAN+U single point, 14 runs (spin-polarised): from 14 s (36 atoms, 75 k-points, light settings) to 84 s (36 atoms, 256 k-points) on 16 vCPUs (AMD EPYC), summing to 6.9 min.", "r²SCAN+U search for the lowest filling of the orbitals, 2 runs (18 atoms, 18 k-points, spin-polarised, light settings): 8 to 19 s each on 4 vCPUs (AMD EPYC).", "r²SCAN+U relaxation, 4 runs (spin-polarised): from 20 s (18 atoms, 192 k-points, 6 steps) to 78 s (36 atoms, 90 k-points, 5 steps) on 16 vCPUs (AMD EPYC), summing to 3.5 min.", "r²SCAN+U single point with band energies, 5 runs (18 atoms, 512 k-points, spin-polarised): from 16 s (bands at 17 k-points) to 39 s (bands at 366 k-points) on 16 vCPUs (AMD EPYC), summing to 1.9 min.", "Together these used 3.5 vCPU-hours."]}}